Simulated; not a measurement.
{"reaction": "[Ru(H₂O)₆]³⁺ + C₃H₆NO₃⁻ ⇌ [Ru(C₃H₆NO₃)(H₂O)₄]²⁺ + 2 H₂O", "what": "Binding of C₃H₆NO₃⁻, to give Ru(III) with 1 × L-serinate, at a net charge of +2", "ligand": {"name": "L-serinate", "as_a_neutral_molecule": "C₃H₇NO₃", "SMILES_without_its_movable_protons,_and_with_its_donors_numbered": "[NH2:1][C@@H](C[O-:4])C([O-:2])=[O:3]"}, "about": "An equilibrium in water at 25 °C and infinite dilution, of the sort that decides what wet etches, cleans and polishes dissolve and keep in solution. A complex here has one central atom, and is given in its lowest form found, with whatever number of bound waters that has. Ions and ligands are crossed to fill series, so many of these species would really precipitate, polymerise or react further, or form too slowly to be seen, and none of that is considered.", "series": ["Binding of C₃H₆NO₃⁻, to give M(III) with 1 × L-serinate, at a net charge of +2", "Binding of L, with a charge of −1, to give Ru(III) with 1 × L, at a net charge of +2", "Binding of C₃H₆NO₃⁻, to give Ru(III) with n × L-serinate, at a net charge of +3 − n"], "method": {"solvent": "There are two models of the water, both inside a continuum. The fuller one gives each solute 12 explicit outer waters, beyond any that are bound to its centre. The other has no outer waters. The continuum has no hydrogen bonds, and hydrates small or highly charged ions too weakly, so without outer waters a reaction that neutralises charge is often too favourable by many powers of ten.", "structures": "The learned potential OrbMol-v2, with a cheap continuum and corrections from DFT, searched the number of bound waters, the donors, the protons' places, the shape and the conformation. The lowest forms were then relaxed in B3LYP-D4 by PySCF, in C-PCM water with SMD's radii, with def2-SVP on H to F, def2-TZVP on heavier atoms (less the main groups' f functions), and diffuse functions on N, chalcogens and halogens. They were ranked by their free energy in ωB97M-V, the main method, less 8 kJ/mol for each bound water, which is our estimate of its gain from outer waters. The lowest was given outer waters, as were any close second and any likely form with one or two more bound waters, which may last only among outer ones. The lowest of those was then taken, by that method and the potential's vibrations, or by DFT's own where those were in doubt. It's used in every method. The model with no outer waters uses the form from which that cluster was begun, which needn't be its own lowest. Except under its clusters, a species is described below as it is with no outer waters.", "outer_waters": "The learned potential searched about 250 arrangements of the outer waters on that form, and B3LYP-D4 relaxed the whole of the likeliest cluster in which the solute keeps its protons and ligands. Its vibrations are from one-sided differences of DFT's forces, less the potential's estimate of their anharmonic error. A solute X has the chemical potential of X(H₂O)₁₂, less that of (H₂O)₁₂ at a twelfth of the liquid's concentration. One minimum so stands for the liquid's many arrangements. Bound waters may come off as it relaxes, which leaves more than 12 outer ones, and those further ones are subtracted at water's own chemical potential. The solute's conformation isn't searched again among the waters, so it may keep an inner hydrogen bond that they would really open. A free ligand, or an ion with only water's ligands, usually has the mean of two or three independent searches. Any CCSD(T) value with outer waters is ωB97M-V's, plus what CCSD(T) changes in the reaction without them, in which each proton is for this counted as H₃O⁺ less H₂O. There is none if a species has another form among the waters.", "free_energies": "All methods share the terms for nuclear motion: a rigid rotor with B3LYP-D4's unscaled harmonic vibrations, from differences of its forces, with Grimme's free-rotor entropy for modes under about 100 cm⁻¹. Small imaginary wavenumbers, which waters' nearly free turns often give, count as real. The terms include the spin's multiplicity and the symmetry number, which for a complex and its clusters is that of its donors on the nearest ideal polyhedron, halved if it's chiral and its ligand isn't. A linear complex has the whole molecule's, if that is larger. Other forms, conformers and orbital degeneracy aren't counted. Solutes are at 1 mol/L, and water is the pure liquid.", "energies": "Final energies are single points by PySCF, in the def2-TZVPD basis with density fitting, in SMD's continuum of water at 25 °C, with SMD18's radii for Br and I and at least 2 Å for each metal. Elements past Kr have def2's scalar-relativistic core potentials, and there is no other relativity, no spin–orbit coupling and no counterpoise correction. The second continuum is C-PCM, with 1.2 times the van der Waals radii (1.32 Å for H, and at least 2.4 Å for metals) and no surface tensions. The values in a vacuum are on the same structures. There most ions with two or more negative charges don't bind their last electrons, which only the basis holds in. Open shells are unrestricted. Several fillings of the centre's open shell were tried where its levels lie close.", "water": "With outer waters, a water molecule's chemical potential is the step from (H₂O)₁₂ to (H₂O)₁₃, by the means of about 16 searches of each. Without them, it's that of one molecule in the continuum, at 55.34 mol/L.", "properties": "Charges, spins and Wiberg's bond orders are of ωB97M-V's orbitals in SMD, in intrinsic atomic orbitals that are built on the free atoms' Hartree–Fock orbitals. The frontier levels are that calculation's too, where the lowest empty one is often a diffuse state, and the dipole is about the centre of mass.", "tests": "Of 464 species that were searched again with twice the starts, 13 came out over 14 kJ/mol lower with outer waters, which is 2.5 powers of ten in a constant, and 13 as much higher. The largest fall was 25 kJ/mol. Of 925 searches of outer waters on ions that had several, 1 ended over 25 kJ/mol above their middle one, or the lower of two. Such a stray is left out, but wouldn't be noticed in a complex with a ligand, which nearly always has only one. In 189 reactions with no outer waters, ωB97M-V/def2-QZVPPD was 2.9 kJ/mol from the main method on average (4.2% of their free energies' mean size). In 189 reactions with no outer waters, ωB97M-V by Psi4 was 0.9 kJ/mol from the main method on average (1.3% of their free energies' mean size).", "runs": "The runs below include those on rival forms, whose warnings needn't apply to the forms that are used."}, "results": [{"model": "with 12 outer waters", "equation": "[Ru(H₂O)₆]³⁺ + C₃H₆NO₃⁻ ⇌ [Ru(C₃H₆NO₃)(H₂O)₄]²⁺ + 2 H₂O", "known_error": "Against 553 binding constants that were measured, or follow from measured constants, ωB97M-V's values with 12 outer waters were 2.5 powers of ten off on average (50% of their mean size), with a mean error of +1.8. The other methods' average misses were: PBE0-D3(BJ) 3.3, r²SCAN-D4 2.9, CCSD(T) 2.5 (on 131). Between like-charged cases that differ only in the ion or the ligand, the 2741 changes were off by 67% of their measured mean size, and 92% of the 1754 of a power of ten or more had the right sign. Within one oxidation state, the 2708 changes were off by 67% of their measured mean size, and 92% of the 1736 of a power of ten or more had the right sign. The check of ωB97M-V, whose marks were 2 powers of ten, 50% and 85%, was missed. For the 172 with a ligand that we class, like this one, as binding by two donors, the mean error was +2.3, with a standard deviation of 1.8. For the 51 with this case's charges, the mean error was +0.3, with a standard deviation of 2.1. For the 3 with this ligand, the mean error was +3.3. Too few have this ion to give an error for those.", "scatter": "Independent searches of one solute's outer waters scatter by about 6 kJ/mol, which here is a standard deviation of about 1.3 in the value.", "log₁₀ K of binding": {"ωB97M-V": 13.0, "PBE0-D3(BJ)": 14.7, "r²SCAN-D4": 13.7}, "agreement": "The 3 methods agree in sign, and span 1.7, or 13% of ωB97M-V's value. They share the structures and the model of the water, whose errors aren't in that spread."}, {"model": "with no outer waters", "equation": "[Ru(H₂O)₆]³⁺ + C₃H₆NO₃⁻ ⇌ [Ru(C₃H₆NO₃)(H₂O)₄]²⁺ + 2 H₂O", "known_error": "Against 553 binding constants that were measured, or follow from measured constants, ωB97M-V's values with no outer waters were 9.3 powers of ten off on average (185% of their mean size), with a mean error of +9.3. The other methods' average misses were: PBE0-D3(BJ) 10.0, r²SCAN-D4 10.1, LC-ωPBE-D3(BJ) 10.4, CCSD(T) 9.1 (on 188). Between like-charged cases that differ only in the ion or the ligand, the 2741 changes were off by 121% of their measured mean size, and 93% of the 1754 of a power of ten or more had the right sign. Within one oxidation state, the 2708 changes were off by 120% of their measured mean size, and 93% of the 1736 of a power of ten or more had the right sign. The check of ωB97M-V, whose marks were 2 powers of ten, 50% and 85%, was missed. For the 172 with a ligand that we class, like this one, as binding by two donors, the mean error was +9.8, with a standard deviation of 4.6. For the 51 with this case's charges, the mean error was +10.5, with a standard deviation of 5.4. For the 3 with this ligand, the mean error was +8.5. Too few have this ion to give an error for those.", "log₁₀ K of binding": {"ωB97M-V": 30.1, "PBE0-D3(BJ)": 32.2, "r²SCAN-D4": 32.2, "LC-ωPBE-D3(BJ)": 31.5}, "agreement": "The 4 methods agree in sign, and span 2.1, or 7% of ωB97M-V's value. They share the structures and the model of the water, whose errors aren't in that spread.", "in_another_continuum": {"ωB97M-V in C-PCM": 40.7}}], "free_energy's_parts_kJ_per_mol": {"ωB97M-V energy in a vacuum": -1413.2, "ωB97M-V SMD solvation": 1257.3, "B3LYP-D4 nuclear motion, with spin and symmetry": -15.7, "total with no outer waters": -171.6, "ωB97M-V change to the model with outer waters": 97.6, "total with 12 outer waters": -74.0}, "species": [{"species": "[Ru(H₂O)₆]³⁺", "spin": "doublet", "spins_tried": ["doublet"], "ωB97M-V_⟨S²⟩": 0.752, "coordination_number": 6, "shape": "octahedral", "bonds_to_the_centre": [{"donor": "H₂O", "B3LYP-D4_lengths_Å": [2.025, 2.026, 2.033, 2.034, 2.084, 2.084], "ωB97M-V_bond_orders": [0.41, 0.41, 0.41, 0.41, 0.35, 0.35]}], "ωB97M-V_charges_e": {"Ru": 1.47, "H₂O, on average": 0.26}, "ωB97M-V_spin_on_the_centre": 0.92, "most_positive_proton": {"on": "O", "ωB97M-V_charge_e": 0.459, "B3LYP-D4_bond_length_Å": 0.975}, "ωB97M-V_levels_eV": {"highest filled": -10.667, "lowest empty": -1.834}, "ωB97M-V_dipole_D": 0.03, "ωB97M-V_SMD_solvation_energy_kJ_per_mol": -1990.6, "B3LYP-D4_zero_point_energy_kJ_per_mol": 409.2, "symmetry_number": 24, "searched": {"relaxations by the learned potential": 396, "constitutions ranked by DFT": 6, "forms that DFT began to relax": 10}, "its_clusters_with_outer_waters": [{"hydrogen_bonds_given_to_the_outer_waters": 12, "hydrogen_bonds_taken_from_them": 2, "ωB97M-V_charge_on_them_e": 0.99, "B3LYP-D4_bonds_to_the_centre_Å": {"H₂O": [2.018, 2.02, 2.039, 2.05, 2.105, 2.11]}, "ωB97M-V_chemical_potential_less_that_with_no_outer_waters_kJ_per_mol": -108.7}, {"hydrogen_bonds_given_to_the_outer_waters": 12, "hydrogen_bonds_taken_from_them": 2, "ωB97M-V_charge_on_them_e": 0.98, "B3LYP-D4_bonds_to_the_centre_Å": {"H₂O": [2.026, 2.027, 2.041, 2.057, 2.096, 2.103]}, "ωB97M-V_chemical_potential_less_that_with_no_outer_waters_kJ_per_mol": -104.3}, {"hydrogen_bonds_given_to_the_outer_waters": 12, "hydrogen_bonds_taken_from_them": 2, "ωB97M-V_charge_on_them_e": 1.02, "B3LYP-D4_bonds_to_the_centre_Å": {"H₂O": [2.021, 2.027, 2.031, 2.058, 2.094, 2.121]}, "ωB97M-V_chemical_potential_less_that_with_no_outer_waters_kJ_per_mol": -104.6}]}, {"species": "C₃H₆NO₃⁻", "spin": "singlet", "the_ligands'_movable_protons_are_on": {"alcohol O": 1}, "most_positive_proton": {"on": "O", "ωB97M-V_charge_e": 0.382, "B3LYP-D4_bond_length_Å": 0.977}, "ωB97M-V_most_negative_donor's_charge_e": -0.78, "ωB97M-V_levels_eV": {"highest filled": -9.376, "lowest empty": 1.134}, "ωB97M-V_dipole_D": 9.94, "ωB97M-V_SMD_solvation_energy_kJ_per_mol": -302.2, "B3LYP-D4_zero_point_energy_kJ_per_mol": 261.7, "symmetry_number": 1, "searched": {"relaxations by the learned potential": 352, "constitutions ranked by DFT": 6, "forms that DFT began to relax": 11}, "its_clusters_with_outer_waters": [{"hydrogen_bonds_given_to_the_outer_waters": 1, "hydrogen_bonds_taken_from_them": 7, "ωB97M-V_charge_on_them_e": -0.46, "ωB97M-V_chemical_potential_less_that_with_no_outer_waters_kJ_per_mol": -17.2}, {"hydrogen_bonds_given_to_the_outer_waters": 2, "hydrogen_bonds_taken_from_them": 6, "ωB97M-V_charge_on_them_e": -0.38, "ωB97M-V_chemical_potential_less_that_with_no_outer_waters_kJ_per_mol": -5.8}, {"hydrogen_bonds_given_to_the_outer_waters": 2, "hydrogen_bonds_taken_from_them": 7, "ωB97M-V_charge_on_them_e": -0.45, "ωB97M-V_chemical_potential_less_that_with_no_outer_waters_kJ_per_mol": -11.1}]}, {"species": "[Ru(C₃H₆NO₃)(H₂O)₄]²⁺", "spin": "doublet", "spins_tried": ["doublet"], "ωB97M-V_⟨S²⟩": 0.753, "coordination_number": 6, "shape": "octahedral", "opposite_each_other": ["H₂O and H₂O", "H₂O and amine N of C₃H₆NO₃", "H₂O and carboxyl O of C₃H₆NO₃"], "bonds_to_the_centre": [{"donor": "carboxyl O of C₃H₆NO₃", "B3LYP-D4_lengths_Å": [1.969], "ωB97M-V_bond_orders": [0.55]}, {"donor": "amine N of C₃H₆NO₃", "B3LYP-D4_lengths_Å": [2.071], "ωB97M-V_bond_orders": [0.48]}, {"donor": "H₂O", "B3LYP-D4_lengths_Å": [2.028, 2.06, 2.084, 2.144], "ωB97M-V_bond_orders": [0.42, 0.36, 0.33, 0.27]}], "ωB97M-V_charges_e": {"Ru": 1.35, "C₃H₆NO₃": -0.16, "H₂O, on average": 0.2}, "ωB97M-V_spin_on_the_centre": 0.92, "the_ligands'_movable_protons_are_on": {"alcohol O": 1}, "most_positive_proton": {"on": "O", "ωB97M-V_charge_e": 0.453, "B3LYP-D4_bond_length_Å": 0.974}, "ωB97M-V_levels_eV": {"highest filled": -9.999, "lowest empty": -1.274}, "ωB97M-V_dipole_D": 17.92, "ωB97M-V_SMD_solvation_energy_kJ_per_mol": -973.8, "B3LYP-D4_zero_point_energy_kJ_per_mol": 546.1, "symmetry_number": 1, "searched": {"relaxations by the learned potential": 440, "constitutions ranked by DFT": 64, "forms that DFT began to relax": 18}, "B3LYP-D4_harmonic_wavenumbers_cm⁻¹": "74i 58 99 118 130 139 142 160 171 179 190 202 220 239 275 295 311 337 379 396 403 414 424 484 488 497 508 555 571 602 695 723 735 759 768 820 843 873 928 993 1059 1074 1117 1174 1196 1238 1271 1286 1354 1361 1430 1464 1590 1591 1605 1626 1631 1711 3033 3060 3117 3121 3454 3513 3704 3710 3723 3746 3779 3787 3787 3794", "B3LYP-D4_atoms_Å": "Ru 0.000 0.000 0.000; N -0.086 1.394 1.530; C -0.474 2.732 0.989; C 0.694 3.713 0.978; O 1.692 3.271 0.052; C -1.080 2.584 -0.413; O -0.926 1.421 -1.001; O -1.656 3.518 -0.953; H -0.776 1.101 2.229; H 0.804 1.455 2.037; H -1.249 3.170 1.633; H 0.318 4.704 0.684; H 1.115 3.778 1.994; O -1.820 -0.796 0.543; O 0.068 -1.309 -1.697; O 1.817 0.736 -0.521; O 0.944 -1.512 1.080; H 1.920 1.724 -0.357; H -2.118 -0.743 1.469; H 1.412 -2.197 0.570; H -0.006 -2.256 -1.486; H 2.496 3.803 0.157; H -1.996 -1.704 0.238; H 1.533 -1.247 1.808; H -0.631 -1.132 -2.350; H 2.102 0.538 -1.430", "its_clusters_with_outer_waters": [{"hydrogen_bonds_given_to_the_outer_waters": 9, "hydrogen_bonds_taken_from_them": 4, "ωB97M-V_charge_on_them_e": 0.61, "B3LYP-D4_bonds_to_the_centre_Å": {"carboxyl O of C₃H₆NO₃": [1.992], "amine N of C₃H₆NO₃": [2.08], "H₂O": [2.01, 2.053, 2.085, 2.159]}, "ωB97M-V_chemical_potential_less_that_with_no_outer_waters_kJ_per_mol": -37.7}], "the_first_cluster's_B3LYP-D4_atoms_Å": "Ru 0.000 0.000 0.000; N -0.098 1.349 1.579; C -0.841 2.572 1.157; C 0.087 3.792 1.040; O 1.237 3.539 0.240; C -1.631 2.319 -0.133; O -1.413 1.185 -0.752; O -2.430 3.149 -0.550; H -0.587 0.921 2.372; H 0.836 1.595 1.923; H -1.592 2.822 1.921; H -0.487 4.622 0.603; H 0.403 4.085 2.052; O -1.366 -1.193 0.867; O -0.036 -1.235 -1.771; O 1.444 1.173 -0.868; O 1.467 -1.156 0.927; H 1.381 2.141 -0.605; H -1.716 -1.000 1.781; H 1.590 -2.127 0.680; H -0.019 -2.220 -1.616; H 2.018 3.391 0.849; H -1.952 -1.809 0.320; H 2.355 -0.708 0.945; H -0.911 -1.076 -2.207; H 1.510 1.069 -1.864; O -2.567 -0.585 -2.503; H -2.871 -0.320 -3.384; H -2.420 0.243 -1.997; O 5.356 4.690 1.819; H 5.617 4.915 0.912; H 6.164 4.337 2.223; O 3.191 2.964 1.931; H 3.986 3.544 1.879; H 3.480 2.082 1.616; O 1.434 0.476 -3.396; H 1.013 -0.349 -3.070; H 2.292 0.204 -3.759; O -2.723 -2.759 -0.704; H -2.841 -2.112 -1.432; H -1.947 -3.298 -0.976; O -1.780 -0.527 3.374; H -0.942 -0.958 3.671; H -2.485 -0.865 3.946; O 1.668 -3.738 0.566; H 2.566 -4.094 0.357; H 1.432 -4.055 1.476; O -0.219 -3.860 -1.314; H 0.020 -4.464 -2.032; H 0.480 -3.961 -0.614; O 0.850 -4.336 3.095; H 1.493 -4.782 3.666; H 0.818 -3.404 3.417; O 3.603 0.428 0.754; H 3.156 0.761 -0.052; H 4.472 0.108 0.466; O 0.712 -1.615 3.610; H 1.019 -1.356 2.711; H 1.358 -1.235 4.225; O 4.168 -4.693 -0.019; H 4.675 -4.086 -0.582; H 4.149 -5.526 -0.517"}], "run_times": ["a search by a learned potential (OrbMol-v2, with a cheap continuum), with single points by B3LYP-D4 in C-PCM water in PySCF, 4 runs (3 to 19 atoms): 18 to 195 s each on 8 vCPUs (AMD EPYC).", "relaxation of the likeliest forms by B3LYP-D4 in C-PCM water, in PySCF, 2 runs (19 atoms): 747 to 863 s each on 8 vCPUs (AMD EPYC).", "a search by a learned potential (OrbMol-v2, with a cheap continuum), with single points and forces by B3LYP-D4 in C-PCM water in PySCF, 2 runs (13 to 19 atoms): 160 to 180 s each on 8 vCPUs (AMD EPYC, Intel Xeon).", "relaxation of the likeliest forms by B3LYP-D4 in C-PCM water, in PySCF, 3 runs (3 to 13 atoms): 17 to 262 s each on 4 vCPUs (AMD EPYC).", "vibrations by B3LYP-D4 in C-PCM water, in PySCF, 2 runs (3 to 13 atoms): 5 to 291 s each on 4 vCPUs (AMD EPYC).", "def2-TZVPD single points in PySCF, in four functionals in SMD water, and in ωB97M-V also in C-PCM and a vacuum, 12 runs (3 to 26 atoms): 11 to 2,240 s each on 4 vCPUs (AMD EPYC, Intel Xeon).", "vibrations by B3LYP-D4 in C-PCM water, in PySCF, 2 runs (19 to 26 atoms): 388 to 857 s each on 16 vCPUs (AMD EPYC).", "a search of outer waters by a learned potential (OrbMol-v2, with a cheap continuum), 7 runs (49 to 62 atoms): 512 to 1,687 s each on 32 vCPUs (AMD EPYC, Intel Xeon).", "relaxation with outer waters by B3LYP-D4 in C-PCM water, in PySCF, 6 runs (49 to 55 atoms): 456 to 1,447 s each on 16 vCPUs (AMD EPYC, Intel Xeon).", "vibrations with outer waters by B3LYP-D4 in C-PCM water, in PySCF, 20 runs (49 to 62 atoms): 897 to 3,521 s each on 32 vCPUs (AMD EPYC, Intel Xeon).", "def2-TZVPD single points in PySCF, in three functionals in SMD water, 6 runs (49 to 55 atoms): 690 to 2,246 s each on 16 vCPUs (AMD EPYC).", "a search by a learned potential (OrbMol-v2, with a cheap continuum), with single points and forces by B3LYP-D4 in C-PCM water in PySCF, 2 runs (29 atoms): 1,206 to 1,692 s each on 16 vCPUs (AMD EPYC).", "relaxation of the likeliest forms by B3LYP-D4 in C-PCM water, in PySCF, 2 runs (29 atoms): 1,962 to 1,995 s each on 16 vCPUs (AMD EPYC).", "relaxation with outer waters by B3LYP-D4 in C-PCM water, in PySCF (62 atoms): 1,901 s on 32 vCPUs (AMD EPYC).", "def2-TZVPD single points in PySCF, in three functionals in SMD water (62 atoms): 1,498 s on 32 vCPUs (AMD EPYC)."]}